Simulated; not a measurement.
{"formula": "Ca2GeB2O7", "space_group": "P-42_1m", "property": "electronic permittivity and Born charges", "method": {"name": "HSE06 perturbation theory, with the ions held, on the structure from r²SCAN", "program": "dft", "known_error": "In our tests of HSE06 on 19 crystals without moments, the electronic permittivity was typically 2% from the measured one, and at worst 35% too low."}, "notes": ["The indices and the reflectance, at normal incidence, hold well below the gap and above the vibrations, and the polarisability is by Clausius and Mossotti's relation. A single permittivity is a mean over directions, and the single index and the reflectance follow from the mean electronic permittivity. The principal indices are listed lowest first, and the birefringence is their spread.", "Tensors have x along a and y in the plane of a and b, and a Born tensor is that of the atom at its site's listed position, with a row for each direction of the field. An element's sites are numbered in the structure's order.", "The structure's stability wasn't tested in HSE06.", "The remaining notes are on the crystal's structure and ground state.", "The gap in r²SCAN is typically 20 to 30% too narrow, by our tests."], "structure": {"cell": {"a": 7.247, "c": 4.814}, "sites": [["Ca", "4e", 0.1595, 0.6595, 0.4907], ["Ge", "2a", 0, 0, 0], ["B", "4e", 0.3687, 0.8687, 0.0459], ["O", "2c", 0, 0.5, 0.838], ["O", "4e", 0.355, 0.855, 0.76], ["O", "8f", 0.0792, 0.1851, 0.7978]], "relaxed_in": "r²SCAN", "starting_structure": "a guess, made by putting other elements into another crystal's structure, and relaxing or resizing it with learned potentials"}, "values": {"electronic_permittivity": 3.01, "refractive_index": 1.74, "principal_refractive_indices": [1.715, 1.746, 1.746], "birefringence": 0.032, "reflectance_below_the_gap": 0.072, "electronic_polarisability_Å3_per_formula_unit": 12.1, "electronic_permittivity_tensor": [[3.05, 0, 0], [0, 3.05, 0], [0, 0, 2.94]], "born_charges_e": [{"site": "Ca", "mean": 2.43, "tensor": [[2.32, 0.11, -0.02], [0.11, 2.32, -0.02], [-0.09, -0.09, 2.65]]}, {"site": "Ge", "mean": 3.35, "tensor": [[3.68, 0.03, 0], [-0.03, 3.68, 0], [0, 0, 2.67]]}, {"site": "B", "mean": 2.52, "tensor": [[2.57, -0.05, -0.03], [-0.05, 2.57, -0.03], [0.1, 0.1, 2.42]]}, {"site": "O1", "mean": -1.96, "tensor": [[-2.14, 0.75, 0], [0.75, -2.14, 0], [0, 0, -1.6]]}, {"site": "O2", "mean": -1.88, "tensor": [[-1.62, -0.03, -0.04], [-0.03, -1.62, -0.04], [-0.06, -0.06, -2.39]]}, {"site": "O3", "mean": -1.88, "tensor": [[-1.61, -0.35, 0.05], [-0.33, -2.43, -0.11], [0.08, 0.03, -1.61]]}]}, "ground_state": {"method": "r²SCAN", "program": "dft", "energy_above_hull_meV_per_atom": 0, "magnetic_order": "none"}, "run_times": {"this_property": ["HSE06 single point (24 atoms, 8 k-points): 14 s on 16 vCPUs (AMD EPYC).", "HSE06 DFPT permittivity and Born charges with their ground state (24 atoms, 8 k-points, further k-points of its own for the field's response): 43 s on 16 vCPUs (AMD EPYC).", "Together these used 15 vCPU-minutes."]}}